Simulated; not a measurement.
{"what": "The passage of one Re atom through monolayer 1H-WS₂ with O in place of one S of the upper face.", "series": ["Metals through monolayer 1H-WS₂ with O in place of one S of the upper face (the metal changes)", "Re through openings in monolayer 1H-WS₂ (the opening changes)", "Re through sheets with O in place of one chalcogen of the upper face (the sheet changes)"], "method": "Plane-wave PAW DFT in our DFT code, with a smooth cutoff about 540 eV, Gaussian smearing of 0.01 eV, a dipole correction and a search for lower electronic states at each minimum and top. Structures, and every value that names no other method, are from r²SCAN+rVV10 on Γ alone, at its own lattice constant. The values of HSE06+rVV10, rev-vdW-DF2, RPBE are single points at those structures, and not their own minima or saddles. HSE06's rVV10 has our DFT code's own fitted damping. RPBE has no dispersion. Each value under energies includes the change that r²SCAN+rVV10 gave on a Γ-centred 3×3 k-mesh. The periodic cell is neutral, with one guest, and the sheet free-standing, with no substrate, metal film or field. Energies are static, with no zero-point or thermal terms, and with collinear spin and no spin–orbit coupling.", "search": "The learned potential PET-MAD-S 1.6 proposed the structures: it dropped the atom on up to ten spots of each face (or of one, where they're alike) and put it at 16 random places in the sheet, all within 2.4 Å of the defect's middle, and relaxed 14 ways through, of which 3 had their minima relaxed in DFT. The minima and tops given here were then relaxed in r²SCAN+rVV10, with every atom free and the cell fixed, the tops by a climbing elastic band. The atom was also dropped into the widest channel in r²SCAN+rVV10 itself. The path is the lowest over all those hops, which may be joined through copies by symmetry. Hops that looked far lower than the highest weren't climbed. No search was made for a path on which one of the sheet's atoms goes on in the guest's place, so a lower route may exist. Bands were split at their relaxed dips, which then count as stops.", "lab_check": "The barriers are unchecked, as we found no measured one for a metal's passage through a known opening. Against related measurements, mostly on supported sheets or bulk crystals, r²SCAN+rVV10 missed two of our marks. Taking a top under the free atom's energy plus 0.3 eV as passable, it gave 4 of 5 reported outcomes (3 of them inferred with DFT's help), but not the only one that was blocked, Au at bilayer silica. For K on graphene it gave a binding 46% (0.46 eV) stronger, and a height just over 7% lower, than those on graphite, against marks of 25% and 7%. It met our marks on 6 bond lengths in graphene's holes (1.2% off on average; 4 are EXAFS fits of N-doped carbon powders) and on adatoms' sites and magnetism (5 of 6 right, but not Co's site).", "known_errors": "The search can miss a lower path or minimum. A second one, with other random starts and twice the effort, moved 5 of 58 random cases' barriers by over 0.1 eV: one down by 0.4 eV (53%), and four up by 8 to 14%. Another learned potential led DFT to a barrier over 0.1 eV lower in 2 of 27 (by 4 to 5%), and to such a deeper minimum in 1 of 28 (by 7% of its binding). Cells about twice as large moved 10 barriers by 0.05 eV on average (1.5% of their mean, but 45% of the smallest), and their binding energies by up to 7%, though the cases that depend most on the k-mesh weren't among them. In 4 cases VASP, on the same structures, differed by up to 0.02 eV in the barrier (at most 8%) and up to 0.13 eV in the binding energy (29% of that one).", "definitions": "A minimum counts if the guest has pulled none of the sheet's atoms from its place and lies within 3.2 Å of the defect's axis, or else only where no other was found. A landing is the lowest such one that an atom dropped from that side relaxed into, which can lie within the sheet, or at which the proposed paths stopped at over 2.1 Å from the middle on that side, if the way from there has the same top. A barrier is the path's top over that landing, so it leaves out the energy to get away again afterwards. The binding energy is the free atom's and the empty sheet's, less that of the deepest minimum that counts, which needn't lie on the path. A height is over the sheet's middle plane, as that lies about the atom. The solid metal is hcp Re. Where the atom slides on from such a landing, over humps of under 0.1 eV, to a minimum that still lies over 0.2 Å on its side, that is the landing instead.", "empty_sheet": {"cell": "W27S53O1", "unstrained_lattice_constant_A": 3.17, "faces_are_alike": false, "widest_straight_channel_radius_to_the_nuclei_A": 1.78, "cell_moment_muB": {"r²SCAN+rVV10": 0.0, "HSE06+rVV10": 0.0, "rev-vdW-DF2": 0.0, "RPBE": 0.0}, "highest_filled_and_lowest_empty_level_from_the_upper_vacuum_eV": {"r²SCAN+rVV10": [-5.95, -4.04], "HSE06+rVV10": [-6.23, -3.89]}, "about": "This is the lowest form that was found from starts near the plain cut. One whose atoms have hopped to other sites could be lower.", "largest_move_as_the_opening_relaxed_A": 0.17}, "free_atom_moment_muB": {"r²SCAN+rVV10": 5.0, "HSE06+rVV10": 5.0, "rev-vdW-DF2": 5.0, "RPBE": 5.0}, "outcome": "From above the atom can stop at a height of 2.1 Å, but a way that never rises more than 0.1 eV above that leads on to a minimum that is 0.73 eV lower, in r²SCAN+rVV10 on the coarser k-mesh, if the spin changes freely. So that minimum is taken as the landing. From below the atom can stop at a height of -2.8 Å, but a way that never rises more than 0.1 eV above that leads on to a minimum that is 1.44 eV lower, in r²SCAN+rVV10 on the coarser k-mesh, if the spin changes freely. So that minimum is taken as the landing.", "energies": {"barrier_from_above_eV": {"r²SCAN+rVV10": 2.97, "HSE06+rVV10": 2.73, "rev-vdW-DF2": 3.14, "RPBE": 3.35}, "barrier_from_below_eV": {"r²SCAN+rVV10": 3.5, "HSE06+rVV10": 3.2, "rev-vdW-DF2": 3.59, "RPBE": 3.86}, "binding_energy_eV": {"r²SCAN+rVV10": 2.48, "HSE06+rVV10": 2.17, "rev-vdW-DF2": 2.68, "RPBE": 1.53}, "top_over_the_free_atom_eV": {"r²SCAN+rVV10": 1.02, "HSE06+rVV10": 1.03, "rev-vdW-DF2": 0.91, "RPBE": 2.33}, "deepest_minimum_over_the_solid_metal_eV": {"r²SCAN+rVV10": 5.47}, "top_over_the_solid_metal_eV": {"r²SCAN+rVV10": 8.98}, "deepest_minimum_over_an_adatom_on_the_perfect_sheet_eV": {"r²SCAN+rVV10": -1.34, "HSE06+rVV10": -1.34, "rev-vdW-DF2": -1.33, "RPBE": -1.09}, "top_over_an_adatom_on_the_perfect_sheet_eV": {"r²SCAN+rVV10": 2.16, "HSE06+rVV10": 1.86, "rev-vdW-DF2": 2.26, "RPBE": 2.77}}, "rates": {"about": "log₁₀ of the passages a second of an atom at the upper landing, by Arrhenius's law with an assumed, and not calculated, attempt frequency of 10¹³ per second. It leaves out getting away on the far side, and the atom's leaving by easier ways.", "at_100_C": {"r²SCAN+rVV10": -27.1, "HSE06+rVV10": -23.9, "rev-vdW-DF2": -29.4, "RPBE": -32.2, "spread_in_decades": 8.4}, "at_400_C": {"r²SCAN+rVV10": -9.2, "HSE06+rVV10": -7.4, "rev-vdW-DF2": -10.5, "RPBE": -12.1, "spread_in_decades": 4.6}}, "landing_from_above": {"height_A": 1.39, "nearest_neighbours_A": {"O": [1.98], "W": [2.28, 2.73, 2.82], "S": [2.3, 2.54, 2.54]}, "guest_hirshfeld_moment_muB": 0.28, "guest_bader_charge_e": 0.64, "sheet_bonds_opened": ["O–W from 2.06 to 3.16 Å", "S–W from 2.41 to 3.48 Å"], "largest_move_of_a_sheet_atom_A": 0.71, "cell_moment_muB": {"r²SCAN+rVV10": 1.0, "HSE06+rVV10": 1.0, "rev-vdW-DF2": 1.0, "RPBE": 1.0}, "highest_filled_and_lowest_empty_level_from_the_upper_vacuum_eV": {"r²SCAN+rVV10": [-4.95, -4.56], "HSE06+rVV10": [-5.22, -4.39]}}, "landing_from_below": {"nearest_neighbours_A": {"S": [2.23, 2.23, 2.27], "W": [2.25]}, "guest_hirshfeld_moment_muB": 0.31, "guest_bader_charge_e": 0.66, "sheet_bonds_opened": ["S–W from 2.41 to 3.43 Å", "S–W from 2.40 to 3.65 Å", "S–W from 2.40 to 3.64 Å"], "largest_move_of_a_sheet_atom_A": 1.09, "cell_moment_muB": {"r²SCAN+rVV10": 1.0, "HSE06+rVV10": 1.0, "rev-vdW-DF2": 1.0, "RPBE": 1.0}, "highest_filled_and_lowest_empty_level_from_the_upper_vacuum_eV": {"r²SCAN+rVV10": [-4.63, -4.17], "HSE06+rVV10": [-5.01, -3.96]}}, "top_of_the_path": {"height_A": 0.4, "nearest_neighbours_A": {"O": [2.1], "S": [2.27, 2.3, 2.64], "W": [2.41, 2.56, 2.57]}, "guest_hirshfeld_moment_muB": 0.66, "guest_bader_charge_e": 0.77, "sheet_bonds_opened": ["S–W from 2.41 to 4.15 Å", "S–W from 2.40 to 3.51 Å"], "sheet_bonds_made": ["S–W from 3.91 to 2.55 Å", "S–W from 3.93 to 2.57 Å"], "largest_move_of_a_sheet_atom_A": 1.4, "cell_moment_muB": {"r²SCAN+rVV10": 1.0, "HSE06+rVV10": 1.0, "rev-vdW-DF2": 1.0, "RPBE": 1.0}, "highest_filled_and_lowest_empty_level_from_the_upper_vacuum_eV": {"r²SCAN+rVV10": [-5.09, -4.5], "HSE06+rVV10": [-5.39, -4.4]}, "energy_of_bending_the_sheet_alone_eV": 7.99}, "lower_minimum_with_an_atom_of_the_sheet_out_of_its_place": {"under_the_deepest_that_counts_eV": 0.46, "height_A": 2.06, "from_the_axis_A": 3.22, "nearest_neighbours_A": {"S": [2.1, 2.52, 2.56], "W": [2.6, 2.82, 2.87]}, "sheet_bonds_opened": ["S–W from 2.42 to 3.98 Å", "S–W from 2.40 to 4.69 Å", "S–W from 2.41 to 3.87 Å"]}, "path": {"about": "From above to below, in r²SCAN+rVV10, without the finer mesh. Energies count from the landing from above, and the images' include the smearing's entropy.", "steps": [{"minimum_eV": 0.0, "height_A": 1.39, "nearest_neighbours_A": {"O": [1.98], "W": [2.28, 2.73, 2.82], "S": [2.3, 2.54, 2.54]}}, {"hop": "climbed", "top_eV": 2.94, "images_height_A": [1.39, 1.25, 0.93, 0.97, 0.87, 0.4, -0.05], "images_eV": [0.0, 0.71, 1.6, 1.84, 2.34, 2.94, 2.74], "images_cell_moment_muB": [1.0, 1.0, 1.0, 1.0, 1.0, 1.0, 1.0]}, {"minimum_eV": 2.74, "height_A": -0.05, "nearest_neighbours_A": {"O": [2.21], "S": [2.3, 2.33, 2.5, 2.73], "W": [2.37, 2.5, 2.51]}}, {"hop": "climbed", "top_eV": 2.93, "images_height_A": [-0.05, -0.56, -0.98, -1.05, -1.31, -1.55], "images_eV": [2.74, 2.93, 2.02, 1.41, 1.27, 0.42], "images_cell_moment_muB": [1.0, 1.0, 1.0, 1.0, 1.0, 1.0]}, {"minimum_eV": 0.42, "height_A": -1.55, "nearest_neighbours_A": {"S": [2.26, 2.28, 2.5, 2.53], "W": [2.29, 2.84, 2.86]}}, {"hop": "climbed", "top_eV": 0.96, "images_height_A": [-1.55, -1.84, -2.36, -2.6, -2.82], "images_eV": [0.42, 0.78, 0.96, 0.8, 0.92], "images_cell_moment_muB": [1.0, 1.0, 3.0, 3.0, 3.0], "its_dips_relaxed": [{"minimum_eV": 0.8, "height_A": -2.61, "nearest_neighbours_A": {"S": [2.22, 2.25, 2.28], "W": [2.63]}}]}, {"minimum_eV": 0.92, "height_A": -2.82, "nearest_neighbours_A": {"S": [2.22, 2.22, 2.24], "W": [2.84]}}, {"hop": "climbed", "top_eV": 0.96, "images_height_A": [-2.82, -2.36, -1.89, -1.77, -1.53], "images_eV": [0.92, 0.96, 0.76, -0.12, -0.52], "images_cell_moment_muB": [3.0, 3.0, 1.0, 1.0, 1.0]}, {"minimum_eV": -0.52, "nearest_neighbours_A": {"S": [2.23, 2.23, 2.27], "W": [2.25]}}], "crosses_this_far_from_the_axis_A": 1.7, "higher_paths_tops_eV": [3.05]}, "structures": {"about": "Cartesian positions in Å, from r²SCAN+rVV10, of the guest and of 24 of the sheet's atoms about its way.", "cell": [[14.265, 8.236, 0.0], [-14.265, 8.236, 0.0], [0.0, 0.0, 17.0]], "empty": ["W 3.15 -1.82 -0.02", "W 1.52 0.88 -0.08", "S 3.10 0.01 1.53", "S 3.17 0.01 -1.59", "W -1.52 0.88 -0.08", "O 0.00 0.00 1.01", "S 0.00 0.00 -1.73", "S -1.55 2.68 1.53", "S -1.60 2.74 -1.59", "W 0.00 3.64 -0.02", "S 1.55 2.68 1.53", "S 1.60 2.74 -1.59", "W -1.58 -4.56 0.00", "W -3.15 -1.82 -0.02", "S -1.54 -2.68 1.53", "S -1.57 -2.75 -1.59", "W 1.58 -4.56 0.00", "W 0.00 -1.76 -0.08", "S 1.54 -2.68 1.53", "S 1.57 -2.75 -1.59", "S -4.73 -2.73 1.56", "W -4.74 0.92 0.00", "S -3.10 0.01 1.53", "S -3.17 0.01 -1.59"], "landing_from_above": ["Re -0.77 -1.23 1.35", "W 3.16 -1.80 -0.13", "W 1.58 0.99 -0.07", "S 3.11 0.00 1.48", "S 3.18 0.06 -1.64", "W -1.45 1.10 0.08", "O 0.09 0.56 1.30", "S 0.00 0.14 -1.72", "S -1.53 2.87 1.63", "S -1.60 2.80 -1.58", "W 0.01 3.71 -0.03", "S 1.62 2.79 1.51", "S 1.61 2.81 -1.61", "W -1.63 -4.65 0.01", "W -3.23 -1.99 0.20", "S -1.95 -3.12 1.93", "S -1.79 -2.86 -1.63", "W 1.57 -4.57 -0.11", "W 0.10 -1.95 -0.63", "S 1.38 -2.59 1.31", "S 1.85 -2.90 -1.89", "S -4.88 -2.83 1.68", "W -4.69 0.89 0.13", "S -2.99 -0.04 1.71", "S -3.07 -0.06 -1.35"], "landing_from_below": ["Re -0.01 -1.94 -1.22", "W 3.20 -1.84 -0.01", "W 1.56 0.97 -0.10", "S 3.10 0.02 1.52", "S 3.19 0.01 -1.57", "W -1.56 0.98 -0.10", "O 0.00 0.29 1.08", "S 0.00 0.23 -1.88", "S -1.56 2.74 1.51", "S -1.62 2.80 -1.63", "W 0.00 3.67 -0.06", "S 1.56 2.74 1.51", "S 1.62 2.80 -1.63", "W -1.63 -4.61 -0.05", "W -3.20 -1.84 -0.01", "S -1.78 -2.89 1.73", "S -1.93 -2.91 -1.81", "W 1.63 -4.61 -0.05", "W 0.00 -1.62 1.01", "S 1.78 -2.89 1.73", "S 1.92 -2.91 -1.80", "S -4.78 -2.75 1.57", "W -4.74 0.92 0.01", "S -3.09 0.02 1.52", "S -3.19 0.01 -1.57"], "top_of_the_path": ["Re -1.06 -1.33 0.43", "W 3.54 -2.13 -0.05", "W 1.52 1.31 -0.16", "S 2.98 -0.09 1.38", "S 3.10 -0.07 -1.62", "W -1.57 1.14 -0.06", "O 0.07 0.33 1.04", "S -0.04 0.20 -1.72", "S -1.56 2.84 1.57", "S -1.64 2.87 -1.67", "W -0.03 3.78 -0.07", "S 1.54 2.90 1.55", "S 1.57 3.00 -1.75", "W -1.65 -4.63 0.13", "W -3.50 -2.04 0.07", "S -1.92 -2.89 1.84", "S -1.67 -2.72 -1.30", "W 1.62 -4.65 0.01", "W 1.26 -1.16 -0.17", "S 1.74 -2.79 1.52", "S 1.80 -2.89 -1.65", "S -5.00 -2.86 1.67", "W -4.75 0.88 0.03", "S -3.08 -0.05 1.55", "S -3.21 -0.06 -1.50"]}, "run_times": ["relaxation with r²SCAN+rVV10 in our DFT code (3 atoms): 5 s on 8 vCPUs (AMD EPYC).", "starting structures, relaxed by the learned potential PET-MAD-S 1.6 (81 atoms): 51 s on 4 vCPUs (AMD EPYC).", "r²SCAN+rVV10 relaxations in our DFT code, with searches for lower electronic states, 27 runs (81 to 82 atoms): 87 to 1,320 s each on 16 vCPUs (AMD EPYC, AMD EPYC 9755, Intel Xeon, Intel Xeon 6975P-C).", "a search for resting places and paths, by the learned potential PET-MAD-S 1.6 (82 atoms): 1,786 s on 8 vCPUs (Intel Xeon).", "r²SCAN+rVV10 climbing elastic band in our DFT code, with a search for lower electronic states at its top, 14 runs (82 atoms): 967 to 5,932 s each on 16 vCPUs (AMD EPYC, Intel Xeon, Intel Xeon 6975P-C, Intel Xeon Platinum 8375C, Intel Xeon Platinum 8488C).", "single points in our DFT code, with searches for lower electronic states, by r²SCAN+rVV10, rev-vdW-DF2, RPBE, 5 runs (1 to 82 atoms): 138 to 1,266 s each on 16 vCPUs (AMD EPYC, AMD EPYC 9755, Intel Xeon).", "HSE06+rVV10 single point in our DFT code, started from r²SCAN+rVV10's, with searches for lower electronic states, 4 runs (1 to 82 atoms): 16 to 51 s each on one H100.", "single points in our DFT code, with searches for lower electronic states, by r²SCAN+rVV10 (81 atoms): 375 s on 16 vCPUs (Intel Xeon).", "HSE06+rVV10 single point in our DFT code, started from r²SCAN+rVV10's, with searches for lower electronic states (81 atoms): 33 s on one H200.", "r²SCAN+rVV10 relaxation of the solid metal in our DFT code (2 atoms): 21 s on 8 vCPUs (AMD EPYC 9755)."]}